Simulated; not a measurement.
{"material": "amorphous SiO₂/largely crystalline HfO₂ with an oxide layer of 50% Be and 50% In", "family": "dipole layers between amorphous silica and largely crystalline hafnia", "design": {"dopant": "Be", "codopant": "In", "share": 50}, "added_cations_1e14_per_cm2": {"Be": 3.63, "In": 3.63}, "method": "Learned potentials made this structure. NEP89 quenched the two films, and PET-MAD relaxed them, and then, with every mass set to 25 u, melted the middle of the stack at 5000 K, held it at 3200 K for 4.5 ps, cooled it to 1400 K in 9 ps and then to 100 K, and relaxed it. r²SCAN at 500 eV (PAW, Γ point, dipole correction) then relaxed it for up to 12 steps, towards 0.12 eV/Å. Atoms tagged 0 stayed where the potentials put them, and those tagged 2 moved as one body. The undoped stacks' and crystalline oxides' values were calculated beforehand in the DFT code, with the same PAW files. A threshold shift is the vacuum step of a blank, which is the same stack with a layer of HfO₂, less this stack's.", "check_against_measurements": "This method missed its check: for six elements, differences between mean shifts were 0.32 V off, where 0.25 was allowed and predicting no change gives 0.44. That supports a large change's direction, and not its size. The other quantities are unchecked. No measured shift was compared for Be. No measured shift was compared for In.", "limits": "There is no silicon channel, gate metal or fixed charge, and the layer was put at the interface by hand. The potentials have no explicit long-range electrostatics. PET-MAD's energies favour large dipoles more than r²SCAN's do, so it probably exaggerates differences between layers. The slab's free faces can set its gap. The melt's height is fixed by an assumed volume for each oxide, which the added thickness mostly repeats.", "note": "This is one small glass. Its step scatters from glass to glass by 0.6 to 1.2 V, depending on the layer, so only the mean of many is a prediction. A state's shares are as the DFT code divides it among the atoms, and another division would give other shares.", "zero_of_the_shifts": "The blank only adds HfO₂ to HfO₂, which should shift nothing, yet its vacuum step lies 0.26 ± 0.05 V from that of the stack with no layer, for an unknown cause. So the zero of these shifts is unsure by about that much, and those from the blank were mostly more negative than the measured ones. This layer's mean shift is negative from the blank and positive from the stack with no layer, so the calculation doesn't show which way it moves a threshold.", "threshold_shift_of_all_cells_V": {"mean": -0.078, "standard_error": 0.077, "cells": 125, "mean_from_the_stack_with_no_layer": 0.182}, "r2SCAN": {"vacuum_step_hafnia_less_silica_eV": -0.756, "slab_gap_eV": 3.342, "highest_filled_state_shares": {"O": 0.95, "Si": 0.0, "Hf": 0.05, "Be": 0.0, "In": 0.0}, "lowest_empty_state_shares": {"O": 0.58, "Si": 0.05, "Hf": 0.02, "Be": 0.01, "In": 0.33}, "threshold_shift_V": -1.085, "largest_force_left_eV_per_angstrom": 0.449, "dopants": {"Be": {"effective_coordination_number": 3.22, "oxygen_bond_angstrom": 1.6, "share_of_its_oxygens_on_Si": 0.57, "share_of_its_oxygens_on_Hf": 0.5}, "In": {"effective_coordination_number": 4.48, "oxygen_bond_angstrom": 2.089, "share_of_its_oxygens_on_Si": 0.41, "share_of_its_oxygens_on_Hf": 0.71}}, "Si_O_Si_bridges": 41, "oxygens_on_one_Si": 14, "O_O_bonds": 0}, "structure_from_the_learned_potentials": {"cell_angstrom": [10.5, 10.5, 29.0], "elements": "O Si O Si O O Si Si O Si O Si O O O O Si O O O O Si Si O O O Si O O O O O Si O O O O Si O O O O Si O O Si Si Si O O O Si O O Si O O O O O O Si Si O O O O O Si Si Si Si O Hf O O Hf O O O Hf Hf O O O Hf O Hf O Hf O O Hf O O O O Hf O O O O O Hf Hf O O Hf Hf O O Hf Hf O Hf O O Hf O O O O O O O O Hf O Hf O Hf O O O O O O Hf O O O Hf Hf Hf O O Be Be O Be In O O O In O O In O O Be In", "tags": "001110000111110001010111100110010101011101101011111100110110000000000011112222222112121111212222121111112121222222222121111222211122121211112111111111111111111111", "positions_angstrom": [[10.264, 2.8, 5.676], [2.263, 7.018, 7.221], [8.276, 7.179, 15.584], [7.297, 0.112, 12.387], [5.053, 4.312, 12.312], [3.798, 2.827, 8.465], [10.419, 5.594, 7.716], [8.931, 3.667, 6.185], [3.517, 6.931, 6.218], [7.274, 6.303, 14.659], [4.421, 0.898, 10.336], [4.285, 2.448, 9.924], [7.68, 4.184, 11.558], [4.29, 8.79, 10.185], [2.628, 7.058, 8.801], [5.298, 7.05, 8.041], [6.586, 6.3, 8.634], [6.532, 10.21, 13.714], [7.691, 7.498, 8.699], [8.966, 6.472, 10.85], [1.378, 5.684, 7.037], [10.272, 0.857, 12.451], [2.59, 0.976, 13.936], [8.934, 2.435, 10.049], [0.422, 0.43, 11.032], [4.754, 1.205, 6.524], [3.985, 2.627, 6.861], [6.571, 9.901, 11.073], [3.541, 2.05, 13.116], [5.816, 10.239, 8.495], [1.142, 0.468, 6.306], [5.864, 0.348, 17.919], [9.658, 3.0, 8.746], [3.217, 10.01, 13.994], [2.437, 2.69, 6.313], [2.505, 4.428, 13.226], [10.167, 6.987, 8.493], [6.084, 4.396, 11.035], [5.751, 3.146, 10.089], [2.52, 1.75, 15.368], [7.506, 3.908, 5.399], [1.671, 8.57, 10.794], [5.307, 10.049, 10.045], [3.308, 9.922, 7.616], [9.701, 2.412, 12.464], [5.055, 7.336, 6.454], [0.535, 9.574, 10.171], [9.074, 7.449, 9.602], [6.198, 5.746, 10.152], [7.2, 1.71, 12.013], [9.562, 8.909, 10.099], [3.593, 3.514, 12.412], [1.452, 8.335, 6.712], [1.031, 9.946, 8.713], [3.006, 7.782, 10.212], [3.213, 3.211, 10.874], [5.306, 8.948, 6.23], [3.288, 6.624, 11.298], [8.111, 5.854, 13.398], [5.923, 6.235, 5.589], [10.247, 4.506, 8.898], [1.723, 9.815, 7.291], [6.281, 4.722, 6.16], [6.855, 5.044, 7.649], [4.933, 3.802, 6.232], [8.547, 2.899, 7.568], [9.44, 5.187, 6.495], [0.447, 2.175, 8.161], [0.943, 2.064, 6.592], [4.836, 10.209, 7.189], [9.165, 2.296, 16.695], [8.39, 2.677, 11.543], [9.874, 6.047, 17.764], [0.789, 9.333, 18.251], [0.618, 6.491, 23.538], [0.612, 8.933, 23.6], [9.367, 2.545, 23.177], [2.363, 6.54, 21.579], [4.113, 6.49, 23.536], [2.364, 1.292, 21.595], [2.363, 7.786, 23.168], [3.965, 4.197, 18.038], [7.868, 2.76, 15.903], [9.364, 9.265, 21.786], [8.991, 0.927, 17.676], [5.866, 2.545, 23.177], [0.114, 2.093, 16.017], [5.827, 1.775, 19.376], [9.327, 8.597, 18.313], [4.557, 9.238, 18.406], [5.861, 6.544, 21.579], [2.149, 3.048, 17.567], [0.617, 5.127, 22.061], [2.364, 4.011, 21.78], [7.615, 8.933, 23.601], [0.615, 3.689, 23.596], [7.702, 0.283, 19.969], [9.364, 7.788, 23.17], [5.059, 6.014, 17.729], [4.823, 8.507, 16.449], [6.417, 8.269, 18.676], [4.147, 5.278, 19.928], [4.026, 0.158, 19.835], [2.518, 6.904, 19.532], [4.114, 10.379, 22.077], [0.764, 7.923, 19.749], [9.367, 6.54, 21.582], [0.596, 4.368, 18.197], [7.616, 10.381, 22.08], [5.866, 4.015, 21.782], [7.616, 1.247, 23.554], [2.365, 2.542, 23.178], [0.614, 10.379, 22.078], [9.368, 4.011, 21.778], [7.618, 5.127, 22.059], [0.618, 1.246, 23.554], [4.113, 8.931, 23.598], [9.13, 1.894, 19.606], [4.116, 1.245, 23.553], [0.83, 8.354, 16.297], [6.515, 5.146, 15.581], [0.603, 2.757, 19.648], [7.451, 2.836, 19.801], [5.866, 9.269, 21.79], [7.618, 3.69, 23.592], [5.865, 1.296, 21.595], [5.864, 7.787, 23.168], [1.811, 0.529, 17.684], [9.484, 6.884, 19.509], [2.313, 5.586, 18.055], [4.114, 5.126, 22.061], [2.364, 9.265, 21.787], [7.707, 5.85, 19.86], [9.366, 1.292, 21.596], [0.49, 5.409, 19.954], [7.613, 6.492, 23.532], [0.515, 4.906, 15.925], [2.21, 1.546, 19.439], [0.646, 0.12, 19.91], [4.284, 7.86, 19.896], [4.114, 3.688, 23.594], [4.697, 6.418, 15.828], [10.163, 6.74, 15.869], [5.853, 6.55, 19.506], [2.64, 8.515, 18.197], [5.908, 7.181, 14.306], [1.768, 8.008, 15.08], [1.529, 1.646, 16.63], [5.751, 3.287, 17.612], [6.724, 3.686, 16.404], [7.69, 9.8, 18.117], [8.933, 10.413, 12.629], [0.73, 7.224, 14.114], [3.975, 2.668, 19.436], [2.022, 3.781, 15.238], [1.026, 0.825, 13.465], [3.767, 4.642, 15.917], [2.236, 6.528, 12.959], [3.158, 7.318, 14.743], [9.339, 3.344, 17.958], [8.38, 5.701, 11.957], [5.016, 9.197, 14.521]]}, "structure_after_r2SCAN": {"cell_angstrom": [10.5, 10.5, 29.0], "elements": "O Si O Si O O Si Si O Si O Si O O O O Si O O O O Si Si O O O Si O O O O O Si O O O O Si O O O O Si O O Si Si Si O O O Si O O Si O O O O O O Si Si O O O O O Si Si Si Si O Hf O O Hf O O O Hf Hf O O O Hf O Hf O Hf O O Hf O O O O Hf O O O O O Hf Hf O O Hf Hf O O Hf Hf O Hf O O Hf O O O O O O O O Hf O Hf O Hf O O O O O O Hf O O O Hf Hf Hf O O Be Be O Be In O O O In O O In O O Be In", "tags": "001110000111110001010111100110010101011101101011111100110110000000000011112222222112121111212222121111112121222222222121111222211122121211112111111111111111111111", "positions_angstrom": [[10.264, 2.8, 5.676], [2.263, 7.018, 7.221], [8.771, 7.375, 15.508], [7.277, 0.202, 12.38], [5.14, 4.276, 12.329], [3.798, 2.827, 8.465], [10.419, 5.594, 7.716], [8.931, 3.667, 6.185], [3.517, 6.931, 6.218], [7.634, 6.533, 14.734], [4.438, 0.934, 10.341], [4.304, 2.487, 9.931], [7.73, 4.233, 11.543], [4.285, 8.824, 10.17], [2.628, 7.058, 8.801], [5.298, 7.05, 8.041], [6.586, 6.3, 8.634], [6.458, 10.483, 13.719], [7.691, 7.498, 8.699], [8.971, 6.485, 10.833], [1.378, 5.684, 7.037], [10.28, 0.899, 12.505], [2.526, 1.148, 14.108], [8.956, 2.429, 10.048], [0.47, 0.402, 11.123], [4.754, 1.205, 6.524], [3.985, 2.627, 6.861], [6.558, 9.932, 11.097], [3.489, 2.05, 13.112], [5.816, 10.239, 8.495], [1.142, 0.468, 6.306], [6.18, 0.832, 18.1], [9.658, 3.0, 8.746], [3.049, 10.129, 14.391], [2.437, 2.69, 6.313], [2.706, 4.563, 13.324], [10.167, 6.987, 8.493], [6.128, 4.407, 11.03], [5.776, 3.18, 10.059], [2.684, 2.049, 15.449], [7.506, 3.908, 5.399], [1.692, 8.575, 10.786], [5.308, 10.076, 10.05], [3.308, 9.922, 7.616], [9.727, 2.456, 12.451], [5.055, 7.336, 6.454], [0.554, 9.58, 10.19], [9.078, 7.466, 9.598], [6.206, 5.761, 10.151], [7.209, 1.782, 11.958], [9.576, 8.927, 10.094], [3.648, 3.543, 12.453], [1.452, 8.335, 6.712], [1.031, 9.946, 8.713], [3.022, 7.783, 10.217], [3.259, 3.265, 10.906], [5.306, 8.948, 6.23], [3.348, 6.663, 11.326], [8.225, 5.91, 13.417], [5.923, 6.235, 5.589], [10.247, 4.506, 8.898], [1.723, 9.815, 7.291], [6.281, 4.722, 6.16], [6.855, 5.044, 7.649], [4.933, 3.802, 6.232], [8.547, 2.899, 7.568], [9.44, 5.187, 6.495], [0.447, 2.175, 8.161], [0.943, 2.064, 6.592], [4.836, 10.209, 7.189], [9.489, 2.748, 16.894], [8.424, 2.726, 11.534], [10.282, 6.558, 17.897], [1.092, 9.828, 18.388], [0.949, 7.054, 23.724], [0.944, 9.496, 23.786], [9.699, 3.108, 23.363], [2.695, 7.103, 21.765], [4.445, 7.053, 23.722], [2.696, 1.856, 21.781], [2.695, 8.349, 23.354], [4.308, 4.669, 18.245], [8.17, 3.129, 16.105], [9.696, 9.828, 21.972], [9.366, 1.392, 17.89], [6.198, 3.108, 23.363], [0.425, 2.561, 16.201], [6.169, 2.277, 19.552], [9.632, 9.064, 18.429], [4.852, 9.733, 18.552], [6.193, 7.107, 21.764], [2.505, 3.509, 17.678], [0.948, 5.69, 22.247], [2.696, 4.574, 21.966], [7.947, 9.496, 23.787], [0.947, 4.252, 23.782], [8.029, 0.806, 20.154], [9.696, 8.352, 23.356], [5.478, 6.412, 17.907], [5.075, 8.896, 16.602], [6.716, 8.772, 18.817], [4.48, 5.805, 20.114], [4.341, 0.662, 20.006], [2.819, 7.415, 19.712], [4.446, 10.942, 22.263], [1.062, 8.454, 19.916], [9.699, 7.104, 21.768], [0.952, 4.87, 18.347], [7.948, 10.944, 22.266], [6.198, 4.578, 21.968], [7.948, 1.81, 23.74], [2.697, 3.106, 23.364], [0.946, 10.942, 22.264], [9.7, 4.574, 21.964], [7.95, 5.69, 22.245], [0.95, 1.809, 23.74], [4.444, 9.494, 23.784], [9.499, 2.407, 19.791], [4.448, 1.808, 23.739], [1.216, 8.893, 16.383], [6.88, 5.484, 15.78], [0.973, 3.289, 19.808], [7.801, 3.332, 19.96], [6.198, 9.832, 21.976], [7.95, 4.253, 23.778], [6.197, 1.86, 21.781], [6.196, 8.35, 23.354], [2.148, 1.01, 17.868], [9.824, 7.369, 19.655], [2.678, 6.066, 18.238], [4.446, 5.69, 22.247], [2.695, 9.828, 21.972], [8.04, 6.385, 20.04], [9.697, 1.855, 21.782], [0.836, 5.934, 20.118], [7.945, 7.055, 23.718], [0.955, 5.384, 16.051], [2.552, 2.031, 19.627], [0.955, 0.649, 20.08], [4.6, 8.364, 20.036], [4.446, 4.251, 23.78], [5.104, 6.782, 16.006], [10.646, 7.209, 15.968], [6.179, 7.062, 19.682], [2.932, 9.012, 18.386], [6.314, 7.493, 14.473], [2.174, 8.716, 15.036], [1.821, 2.089, 16.812], [6.072, 3.704, 17.811], [7.045, 4.066, 16.601], [8.012, 10.301, 18.329], [8.909, 10.485, 12.656], [1.142, 7.735, 14.179], [4.3, 3.181, 19.652], [2.399, 4.139, 15.426], [0.979, 0.951, 13.597], [4.126, 5.052, 16.073], [2.562, 6.717, 13.144], [3.592, 7.666, 14.761], [9.683, 3.84, 18.114], [8.432, 5.737, 11.978], [5.076, 9.392, 14.599]]}, "run_times": ["melt and quench of 2 cells with the learned potential PET-MAD, 64 runs (162 atoms): 2,107 to 5,176 s each on 4 vCPUs (AMD EPYC, Intel Xeon).", "r²SCAN relaxation, 128 runs (162 atoms): 114 to 849 s each on 16 vCPUs (AMD EPYC, Intel Xeon).", "HSE06 single point, 4 runs (162 atoms): 663 to 802 s each on 16 vCPUs (Intel Xeon)."]}